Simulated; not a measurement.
{"formula": "V7Se12", "space_group": "C2/m", "property": "magnetic moments under pressure", "method": {"name": "r²SCAN+rVV10, from cells of slightly less and more volume with the shape and atoms relaxed, at 0 K", "program": "dft", "known_error": "In our tests of r²SCAN on three strongly magnetic metals, the net moment's fall with pressure was within 12% of the measured one in two of them, but three times too small in YFe₂, and in 29 crystals whose d ln m/d ln V was 1 or more, another meta-GGA found no magnetic order in half, and typically differed by a factor of two in the rest."}, "notes": ["Its molecules, chains or layers are only weakly bound to one another, so the modulus, and any slope per GPa, is rough.", "The remaining notes are on the crystal's structure and ground state.", "Without a U, r²SCAN+rVV10 can turn an insulating sulfide or selenide with moments into a metal, as r²SCAN did GaV₄S₈ in our tests, though most such metals had no gap in HSE06 either.", "r²SCAN+rVV10 can give a metal moments that are too large, or that the real one lacks, and can choose the wrong order.", "r²SCAN's large moments on V made several metals' volumes over 5% too large in our tests."], "structure": {"cell": {"a": 5.869, "b": 10.186, "c": 12.669, "beta": 98.82}, "sites": [["V", "2a", 0, 0, 0], ["V", "4i", 0.0795, 0, 0.2499], ["V", "8j", 0.0823, 0.334, 0.25], ["Se", "4i", 0.2087, 0, 0.6259], ["Se", "4i", 0.2938, 0, 0.8755], ["Se", "8j", 0.2056, 0.1675, 0.125], ["Se", "8j", 0.212, 0.3346, 0.6266]], "relaxed_in": "r²SCAN+rVV10", "starting_structure": "a guess, made by putting other elements into a known structure and scaling its cell"}, "values": {"log_moment_slope_with_log_volume": 1.39, "hydrostatic_bulk_modulus_GPa": 45.5}, "ground_state": {"method": "r²SCAN+rVV10", "program": "dft", "energy_above_hull_meV_per_atom": 66, "magnetic_order": "antiferromagnetic"}, "notes_on_the_results": {"notes": ["With 2% less and more volume (steps of 0.02 in ln V), and the shape and atoms relaxed, in the same magnetic order, the pressure changes by +1.00 and −0.82 GPa, which is a bulk modulus of 45.5 GPa. Each 1% of volume changes a by 0.22%, b by 0.23% and c by 0.54%, and the angles too.", "The integral of the spin density's size, which is 0.59 μB per atom, changes by −2.95% when squeezed and by +2.59% when stretched, so d ln m/d ln V is 1.39."]}, "run_times": {"this_property": ["r²SCAN+rVV10 relaxation in a fixed cell, 9 runs (38 atoms, 126 k-points, spin-polarised): from 1.9 min (4 steps) to 3.8 min (5 steps) on 16 vCPUs (AMD EPYC), summing to 23 min."]}}